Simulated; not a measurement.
{"formula": "Y(OH)2Br", "space_group": "P2_1/m", "property": "band gap", "method": {"name": "HSE06, without phonons or spin–orbit coupling, but for the values that name the coupling", "program": "dft", "known_error": "In our tests on crystals other than halides to which it gave 4 to 6 eV, HSE06 missed 14 measured band gaps by 0.4 eV on average, nearly always too narrow, and 28 edges of absorption by as much, either way."}, "notes": ["The change that spin–orbit coupling makes to the gap is from HSE06 made self-consistent with it."], "structure": {"cell": {"a": 6.21, "b": 3.68, "c": 6.877, "beta": 107.24}, "sites": [["Y", "2e", 0.2132, 0.25, 0.3936], ["O", "2e", 0.0488, 0.25, 0.6553], ["O", "2e", 0.6052, 0.25, 0.4171], ["H", "2e", 0.1461, 0.25, 0.7946], ["H", "2e", 0.6202, 0.25, 0.2808], ["Br", "2e", 0.7261, 0.25, 0.9304]], "relaxed_in": "r²SCAN+rVV10", "starting_structure": "a calculated one, made by putting other elements into a structure from the Materials Project or the Crystallography Open Database and relaxing it with the learned potential PET-OMat"}, "values": {"band_gap_eV": 5.17, "gap_type": "direct", "valence_top_at": "Γ", "conduction_bottom_at": "Γ", "least_direct_gap_eV": 5.17, "band_gap_with_spin_orbit_eV": 5.04, "least_direct_gap_with_spin_orbit_eV": 5.04}, "ground_state": {"method": "r²SCAN+rVV10", "program": "dft", "energy_above_hull_meV_per_atom": 0, "band_gap_eV": 4.33, "magnetic_order": "none"}, "run_times": {"this_property": ["HSE06 single point with band energies (12 atoms, 45 k-points, bands at 3 k-points): 15 s on 16 vCPUs (Intel Xeon).", "r²SCAN+SOC single point with band energies (12 atoms, 36 k-points, with a search for the band edges over many further k-points): 3 s on 16 vCPUs (AMD EPYC).", "HSE06+SOC single point (12 atoms, 45 k-points): 21 s on 16 vCPUs (AMD EPYC).", "r²SCAN single point, 2 runs (12 atoms): 7 s (60 k-points) and 14 s (240 k-points) on 4 vCPUs (Intel Xeon).", "r²SCAN single point with band energies (12 atoms, 60 k-points, bands at 136 k-points): 4 s on 16 vCPUs (AMD EPYC).", "r²SCAN single point with band energies (12 atoms, 60 k-points, bands at 11 k-points): 3 s on 4 vCPUs (AMD EPYC).", "Together these used 13 vCPU-minutes."]}}